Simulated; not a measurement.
{"material": "amorphous Si₆₅N₃₅ at 2.403 g/cm³", "family": "covalent amorphous films", "design": {"base": "Si", "second": "N", "second_percent": 35, "third": null, "third_percent": 0, "fourth": null, "fourth_percent": 0, "packing": 90}, "nominal_atomic_percent": {"N": 35.0, "Si": 65.0}, "method": "One cell of this glass, which learned potentials quenched from the melt and DFT then relaxed. One cell's values scatter about the glass's. Springs hindered gas molecules from forming while it was hot, and where there is Si they also hinder any O from bonding to C or H. The density is an input. So fast a quench leaves far more dangling bonds than a real film has, and the composition may really crystallise or unmix. VASP then calculated the cells in r²SCAN+rVV10 at one k-point, without spin. A learned potential proposes how the ions follow a strain or a field, and directions in which it slides are pinned. That can leave one cell's modulus a fifth too high. The moduli are Voigt's averages, an upper bound. Neighbours are counted within 0.4 Å of the sum of their covalent radii but not across four-membered rings, and their means are over the atoms other than hydrogen. The mean bond length averages each kind of bond's median, and leaves out bonds to hydrogen. The formation energy is from the elements' crystals and molecules, with no correction. The electrons' responses are plain r²SCAN's. The spectrum is of independent electrons on a finer mesh, with the empty bands raised by HSE06's shift. The index is at 633 nm, from ε∞ in a finite field, with that spectrum's dispersion.", "check_against_measurements": {"summary": "Against measurements on deposited films, at their measured densities, this method's mean error, and its root-mean-square error in a change, were: Young's modulus 15% high and 31% (9 cases, and 4 with no value); index 31% high and 76% (10 cases, and 7 with no value); dielectric constant κ 4% low and 23% (13 cases, and 1 with no value). Over amorphous materials of all sorts, they were 1% high and 2% for 50 bond lengths, and 1% high and 13% for 53 coordination numbers. The index did no better than predicting no change. No formation energy or thermal conductivity was compared.", "properties": {"Young's modulus": {"bar": "missed, with an error in a change of 31%, against a bar of 22% and 143% for predicting no change", "least_change_taken_as_resolved": "37%"}, "dielectric constant κ": {"bar": "missed, with an error in a change of 23%, against a bar of 15% and 40% for predicting no change", "least_change_taken_as_resolved": "27%"}, "mean bond length": {"bar": "missed, with an error in a change of 2.7% among films, against a bar of 2% and 22% for predicting no change", "least_change_taken_as_resolved": "4%"}, "mean coordination number": {"bar": "missed, with an error in a change of 13% (15% among films), against a bar of 10% and 69% for predicting no change", "least_change_taken_as_resolved": "17%"}}, "failed": {"refractive index": "an error in a change of 76%, against a bar of 3.5% and 18% for predicting no change"}}, "atoms_in_the_cell": {"N": 36, "Si": 66}, "density_g_per_cm3": 2.403, "youngs_modulus_gpa": 143.252, "mean_coordination": 3.627, "mean_bond_length_angstrom": 2.017, "formation_energy_ev_per_atom": -0.467, "pressure_gpa": -0.995, "bulk_modulus_gpa": 91.673, "shear_modulus_gpa": 57.784, "failures": [], "structure_from_the_learned_potential": {"cubic_cell_side_angstrom": 11.767, "positions_angstrom": {"N": [[8.519, 1.477, 6.688], [7.126, 3.71, 10.518], [7.639, 3.461, 4.94], [9.131, 11.634, 8.702], [0.843, 7.299, 9.584], [0.938, 3.314, 7.379], [10.803, 11.329, 1.204], [7.459, 4.073, 7.654], [3.508, 6.731, 5.65], [2.953, 1.492, 7.314], [7.609, 9.365, 8.849], [5.286, 4.778, 4.811], [5.385, 2.094, 6.171], [4.834, 3.232, 8.798], [3.484, 4.231, 6.725], [4.717, 4.948, 11.033], [1.205, 6.083, 7.178], [5.711, 6.238, 7.277], [1.298, 9.832, 8.572], [10.395, 8.892, 8.826], [9.172, 1.531, 11.081], [8.235, 6.697, 8.799], [3.35, 7.609, 8.182], [9.333, 10.052, 10.967], [0.302, 9.521, 11.227], [11.384, 0.154, 10.284], [6.55, 11.344, 7.225], [3.249, 7.397, 10.929], [2.631, 5.103, 9.213], [10.665, 2.418, 8.994], [1.668, 8.726, 6.052], [5.706, 7.467, 9.735], [5.476, 7.201, 0.732], [10.033, 3.925, 6.496], [11.318, 4.755, 9.15], [7.122, 1.651, 9.155]], "Si": [[8.708, 2.677, 2.167], [8.114, 6.56, 2.755], [9.804, 7.361, 8.131], [4.722, 2.764, 2.793], [3.395, 11.544, 7.288], [9.132, 10.019, 9.266], [2.151, 0.74, 0.791], [3.386, 9.144, 11.303], [5.918, 3.142, 4.82], [8.188, 9.365, 5.554], [5.097, 7.683, 8.104], [7.2, 9.751, 1.509], [4.725, 8.931, 3.443], [1.238, 1.613, 7.531], [8.528, 8.652, 11.701], [6.819, 0.039, 2.494], [7.559, 2.017, 10.82], [0.039, 0.198, 5.953], [1.563, 10.028, 0.606], [9.365, 0.24, 5.679], [10.845, 10.709, 11.408], [6.489, 2.095, 1.237], [2.039, 2.539, 10.918], [1.274, 8.279, 4.393], [4.159, 2.726, 7.249], [10.042, 0.999, 9.655], [8.405, 3.18, 6.467], [2.049, 4.624, 7.587], [5.113, 8.883, 1.128], [0.869, 10.067, 2.968], [3.306, 7.105, 3.96], [11.699, 1.036, 1.577], [9.646, 6.709, 0.741], [10.304, 10.466, 2.648], [1.425, 10.232, 6.88], [0.242, 8.906, 9.573], [1.236, 0.656, 9.72], [7.383, 7.883, 9.77], [2.381, 7.349, 6.777], [10.18, 5.071, 5.142], [8.926, 0.543, 3.433], [4.611, 5.145, 3.212], [6.214, 5.944, 1.655], [10.199, 2.527, 0.394], [7.746, 0.606, 7.964], [8.531, 4.384, 3.735], [9.031, 7.17, 5.986], [6.68, 9.576, 7.387], [3.219, 0.947, 2.963], [11.063, 3.609, 7.855], [6.124, 4.238, 0.031], [7.11, 8.608, 3.582], [6.563, 3.283, 8.926], [7.415, 5.853, 7.486], [4.563, 5.491, 6.17], [5.352, 0.276, 6.138], [2.705, 10.615, 9.393], [4.946, 11.287, 3.868], [4.81, 6.695, 11.023], [10.146, 8.017, 2.519], [11.493, 3.448, 10.326], [11.067, 7.045, 4.429], [11.755, 6.27, 8.517], [0.979, 0.557, 3.747], [3.738, 3.999, 9.955], [2.491, 6.835, 9.523]]}}, "structure_relaxed_by_dft": {"cubic_cell_side_angstrom": 11.767, "positions_angstrom": {"N": [[8.536, 1.484, 6.691], [7.146, 3.7, 10.516], [7.646, 3.423, 4.921], [9.128, 11.631, 8.69], [0.849, 7.296, 9.594], [0.948, 3.314, 7.382], [10.741, 11.35, 1.2], [7.453, 4.077, 7.628], [3.504, 6.719, 5.644], [2.977, 1.512, 7.336], [7.6, 9.365, 8.853], [5.326, 4.791, 4.825], [5.407, 2.097, 6.188], [4.844, 3.248, 8.816], [3.496, 4.229, 6.727], [4.732, 4.945, 11.055], [1.207, 6.082, 7.188], [5.719, 6.251, 7.266], [1.306, 9.816, 8.582], [10.395, 8.875, 8.826], [9.167, 1.52, 11.057], [8.249, 6.721, 8.754], [3.353, 7.604, 8.176], [9.328, 10.033, 10.956], [0.279, 9.521, 11.243], [11.382, 0.144, 10.266], [6.548, 11.357, 7.218], [3.27, 7.401, 10.921], [2.648, 5.106, 9.214], [10.68, 2.418, 8.999], [1.667, 8.722, 6.043], [5.718, 7.453, 9.727], [5.474, 7.23, 0.73], [10.046, 3.925, 6.49], [11.332, 4.758, 9.152], [7.131, 1.658, 9.133]], "Si": [[8.673, 2.624, 2.16], [8.114, 6.538, 2.799], [9.812, 7.366, 8.102], [4.708, 2.729, 2.824], [3.401, 11.558, 7.318], [9.133, 10.016, 9.253], [2.125, 0.719, 0.783], [3.385, 9.145, 11.289], [5.917, 3.138, 4.83], [8.177, 9.405, 5.55], [5.096, 7.682, 8.106], [7.206, 9.745, 1.521], [4.735, 8.965, 3.447], [1.26, 1.612, 7.527], [8.523, 8.649, 11.706], [6.808, 0.042, 2.491], [7.519, 1.978, 10.83], [0.054, 0.19, 5.963], [1.563, 10.015, 0.602], [9.386, 0.265, 5.69], [10.828, 10.721, 11.408], [6.446, 2.132, 1.247], [2.006, 2.544, 10.925], [1.269, 8.294, 4.383], [4.178, 2.734, 7.267], [10.035, 0.998, 9.645], [8.407, 3.183, 6.458], [2.061, 4.623, 7.592], [5.109, 8.904, 1.128], [0.85, 10.079, 2.958], [3.331, 7.111, 3.959], [11.684, 1.043, 1.574], [9.615, 6.675, 0.748], [10.281, 10.437, 2.639], [1.427, 10.224, 6.889], [0.243, 8.906, 9.588], [1.226, 0.656, 9.697], [7.389, 7.877, 9.768], [2.381, 7.344, 6.775], [10.231, 5.02, 5.115], [8.904, 0.5, 3.447], [4.657, 5.122, 3.209], [6.246, 5.976, 1.628], [10.16, 2.516, 0.375], [7.744, 0.612, 7.959], [8.553, 4.34, 3.719], [9.049, 7.208, 5.961], [6.682, 9.595, 7.394], [3.184, 0.954, 2.968], [11.075, 3.606, 7.856], [6.178, 4.25, 0.059], [7.124, 8.608, 3.59], [6.579, 3.29, 8.933], [7.419, 5.849, 7.462], [4.572, 5.492, 6.171], [5.346, 0.29, 6.139], [2.706, 10.615, 9.399], [4.921, 11.303, 3.871], [4.826, 6.69, 11.028], [10.081, 8.017, 2.508], [11.487, 3.452, 10.336], [11.013, 7.092, 4.463], [11.766, 6.276, 8.523], [0.951, 0.558, 3.743], [3.744, 3.998, 9.98], [2.501, 6.831, 9.525]]}}, "run_times": ["melt and quenches on learned NEPs in LAMMPS, and an anneal on PET-MAD-S 1.6, 6 runs (97 to 102 atoms): 2,569 to 2,883 s each on 4 vCPUs (AMD EPYC).", "r²SCAN+rVV10 relaxation in VASP, 6 runs (97 to 102 atoms): 398 to 651 s each on 16 vCPUs (AMD EPYC, Intel Xeon).", "r²SCAN response to a field in VASP, 3 runs (97 to 102 atoms): 1,447 to 2,563 s each on 16 vCPUs (AMD EPYC).", "r²SCAN response to a field in VASP (again, by damped steps, as the Born charges had missed their sum rule), 2 runs (97 to 102 atoms): 5,334 to 6,887 s each on 16 vCPUs (AMD EPYC, Intel Xeon).", "r²SCAN+rVV10 force constants in VASP, 3 runs (97 to 102 atoms): 457 to 1,042 s each on 16 vCPUs (AMD EPYC, Intel Xeon).", "r²SCAN+rVV10 elastic constants in VASP, 6 runs (97 to 102 atoms): 678 to 1,372 s each on 16 vCPUs (AMD EPYC, Intel Xeon).", "HSE06 levels in VASP, 4 runs (97 to 102 atoms): 99 to 596 s each on 16 vCPUs (AMD EPYC, Intel Xeon).", "r²SCAN optical spectrum in VASP, 4 runs (97 to 102 atoms): 419 to 721 s each on 16 vCPUs (AMD EPYC).", "r²SCAN response to a field in VASP, with no result: 114 s on 16 vCPUs (AMD EPYC)."]}